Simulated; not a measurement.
{"formula": "In7GaO12", "space_group": "C2/c", "property": "point defect", "of": {"defect": "Mg on Ga's site"}, "method": {"name": "r²SCAN supercell at one k-point, searched from several starting structures in PBEsol, relaxed in VASP, given its energies by single points in our DFT code, corrected for its size, and set against HSE06's band edges", "program": "VASP 6.6.1 for the supercells' structures, with our DFT code for their energies, our DFT code for the band edges and the permittivity, and pydefect 0.10.1 for the correction", "known_error": "Twenty-four acceptors' levels were 0.26 eV from measured ones on average, and mostly too deep, and localised holes were up to 0.8 eV too deep; formation energies were 0.5 eV off for Schottky and Frenkel pairs, nearly all in halides, and a like calculation of neutral oxygen vacancies was 0.8 eV off. All those tests but the oxygen vacancies' had VASP's energies for the supercells, and not our DFT code's. The cells weren't relaxed again in our DFT code, which would usually change the energies only slightly. A capture's relaxation and emission peak are more sensitive to that."}, "notes": ["Charges from +3 to −1 were calculated, in a supercell of 80 atoms whose images lie 10.0 Å apart. There, at one mean-value k-point, away from Γ, VASP relaxed 13 defect structures with PBEsol, and then, with r²SCAN, the best at each charge that the defect held. A relaxation stops, often at its first step in the second functional, once it is predicted to gain under 4 meV more in the first or 8 meV in the second, and that gain is counted. One that runs out of steps may have up to 50 meV left. The size correction (after Kumagai and Oba) uses a static permittivity of 10.8 to 11.0 by axis.", "O₂ is taken as no richer than at 1000 K and 1 bar, and all else is at 0 K.", "This Mg has no valence electron left to give once the defect's charge is −1, so at +1 the further holes are on the host's atoms, some of which may have formed a new bond. Only the nearest neighbours are listed, so longer bonds may be left out. HSE06 often makes so wide a gap too narrow, by a few tenths of an eV or, in the widest, by over 2 eV, so levels may lie further from one edge or both than is given, and one just inside the true gap may be missed. The edges' error also passes into the formation energies of charged states, and of those with a shallow or localised carrier.", "The remaining notes are on the crystal's structure and ground state.", "The gap of an oxide of Zn, Cd, In or tetravalent Sn in r²SCAN is often half the real one."], "structure": {"cell": {"a": 14.171, "b": 10.045, "c": 10.043, "beta": 134.84}, "sites": [["In", "4a", 0, 0, 0], ["In", "4e", 0, 0.2204, 0.25], ["In", "4e", 0, 0.7093, 0.25], ["In", "8f", 0.2148, 0.2512, 0.7178], ["In", "8f", 0.2446, 0.4973, 0.5299], ["Ga", "4b", 0, 0.5, 0], ["O", "8f", 0.0841, 0.3729, 0.4545], ["O", "8f", 0.098, 0.1341, 0.7419], ["O", "8f", 0.1269, 0.3665, 0.0392], ["O", "8f", 0.1336, 0.4155, 0.7617], ["O", "8f", 0.1346, 0.1396, 0.2293], ["O", "8f", 0.1398, 0.0983, 0.5065]], "relaxed_in": "r²SCAN", "starting_structure": "an ordered model of a disordered alloy, made by putting other elements into a structure from the Materials Project or the Crystallography Open Database and relaxing it with the learned potential PET-OMat"}, "values": {"host_band_gap_eV": 2.66, "stable_charges": null, "transition_levels": [{"charges": "+1/0", "above_valence_band_eV": null, "below_conduction_band_eV": null}, {"charges": "0/-1", "above_valence_band_eV": null, "below_conduction_band_eV": null}], "formation_energy_with_fermi_level_at_valence_band_top_eV": {"+1": null, "0": 2.02, "-1": 2.88}, "formation_energy_with_fermi_level_in_mid_gap_eV": 1.55, "growth_for_these_energies": {"favours_the_defect": "most", "chemical_potentials_from_elements_at_0_K_eV": {"Mg": -5.19, "Ga": -3.58}, "in_equilibrium_with": ["the phases into which the crystal would decompose, in its place", "O₂ gas at 1000 K and 1 bar", "solid In₂O₃ from the Materials Project", "solid MgGa₂O₄ from OQMD"]}, "unpaired_electrons": {"+1": null, "0": 1, "-1": 0}, "capture_of_a_carrier": {"charge_before": 0, "captures": "electron", "zero_phonon_line_eV": 1.8, "relaxation_energy_eV": 0.96, "mean_phonon_energy_meV": 47, "huang_rhys_factor": 20.3, "classical_barrier_to_nonradiative_capture_eV": 0.19, "emission_peak_if_radiative_eV": 0.84, "emission_width_at_300_K_eV": 0.59}}, "ground_state": {"method": "r²SCAN", "program": "our DFT code", "energy_above_hull_meV_per_atom": 19, "magnetic_order": "none"}, "notes_on_the_results": {"notes": ["Aligned by the mean electrostatic potential, HSE06's valence-band top lies 0.73 eV below r²SCAN's, and its conduction-band bottom 0.22 eV above r²SCAN's, whose gap is 1.71 eV with the supercell's settings. Unless it is said below, a deep level stays put while those edges move, so its depth changes by that edge's shift.", "The formation energies and levels are from single points in our DFT code with r²SCAN, at the same k-point, on the structures that VASP relaxed: the perfect cell's and the defect's at charges of +1, 0 and −1, and also as the trapped hole distorts it. The elements' energies are our DFT code's too, as the chemical potentials are. The structures, the spins, the orbitals that decide which states count and the relaxation that follows a capture are VASP's. So are r²SCAN's own gap and band edges above, and the energy by which the perfect crystal traps a carrier, which therefore compares only roughly with the energies here.", "The level (+1/0) isn't settled, since if the localised hole comes out too deep, it comes out too near the valence band. At the level (0/−1) the hole is localised on a single O (one with 3 In and 1 Mg neighbours). Its energy is taken from the orbital that it empties, in the distorted cell with that orbital filled, since r²SCAN would spread it out, and moves with the valence-band top from r²SCAN to HSE06.", "At a charge of −1, it has 6 O at 2.09 to 2.15 Å, where Ga had 6 O at 2.01 to 2.05 Å. At a charge of +1, it has 6 O at 1.98 to 2.17 Å, where Ga had 6 O at 2.01 to 2.05 Å, and lies 0.3 Å off the site, and one O atom has moved 0.7 Å off its site. At a charge of 0 the defect has the localised hole. 58% of its orbital is on one O, with 14% on another O nearby. The first O's 3 bonds to In, of 2.09 to 2.20 Å, lengthen by between 0.05 and 0.30 Å, and its bond to Mg, of 2.09 Å, lengthens by 0.04 Å. The O moves 0.20 Å relative to those neighbours.", "These energies put the crystal 19 meV per atom above its competing phases of other formulas, which is within the functional's error, so it is taken as level with them, which narrows the chemical potentials' range or fixes them.", "At a charge of 0 the defect can capture an electron from the conduction-band bottom, which frees 1.80 eV. The atoms then move, by 2.4 amu^½ Å in mass-weighted distance, and give 0.96 eV to phonons, so the emission peaks at 0.84 eV. Of that relaxation, 0.28 eV is the correction for the cell's size, mostly for the ions' polarisation beyond it. The motion and its forces are only those within the cell. By the forces that set off that motion, the phonons' mean energy is 47 meV, and so the Huang–Rhys factor is 20. That makes the band 0.50 eV wide at half its height in the cold, and 0.59 eV at 300 K. The two states' parabolas cross 0.19 eV up, which is the classical barrier to capture without light. Any error in HSE06's gap passes into these energies. Stiff modes rule the phonons' mean energy, so the Huang–Rhys factor is a lower bound. In our tests in GaN, this method's emission peaks were 0.15 to 0.9 eV too low.", "By this method a hole also traps itself in the perfect crystal, by 0.38 eV, so no more than the rest of its depth binds it to the defect.", "With two or more holes, this defect may have a lower structure than the search found, since two O atoms can then bond, and not every pair was tried. So the values that this is likeliest to change aren't given, and the others are for the structures that were found."]}, "run_times": {"this_property": ["Our DFT code, r²SCAN single point, 6 runs: from 13 s (40 atoms, 24 k-points) to 55 s (80 atoms, 1 k-point, charged cell) on 4 vCPUs, summing to 3.9 min.", "Our DFT code, HSE06 single point with band energies (40 atoms, 3×3×3 k-mesh, bands at 3 k-points): 5.2 min on 32 vCPUs (AMD EPYC).", "Our DFT code, r²SCAN single point with band energies (40 atoms, 32 k-points, bands at 4 k-points): 14 s on 16 vCPUs (AMD EPYC).", "Our DFT code, r²SCAN single point with band energies (40 atoms, 32 k-points, bands at 12 k-points): 62 s on 4 vCPUs (Intel Xeon).", "Our DFT code, r²SCAN DFPT Γ-point phonons, permittivity and Born charges with their ground state (40 atoms, 3×3×3 k-mesh, further k-points of its own for the field's response): 6.8 min on 16 vCPUs (AMD EPYC).", "pydefect, finite-size charge corrections, 20 runs: 2 to 6 s each on 4 vCPUs (AMD EPYC), summing to 56 s.", "Its runs, timed or not, include those on the perfect crystal, and any on an element, but not those behind its hull of competing phases."]}}